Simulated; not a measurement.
{"formula": "AgCd2InS4", "space_group": "I-42m", "property": "self-trapping of a carrier as a small polaron", "of": {"carrier": "electron"}, "method": {"name": "r²SCAN+rVV10 supercell at one k-point, searched from several distortions in PBEsol, with the carrier's self-interaction avoided by taking its energy from an orbital of the distorted, neutral cell and its forces from a run with a twentieth of it", "program": "VASP 6.6.1, with our DFT code for the permittivities", "known_error": "In 34 cases in oxides and halides, of which only three were free holes, it agreed with measurement on whether a carrier traps itself."}, "notes": ["A starting distortion around a single atom was calculated for In, and for no other element.", "The remaining notes are on the crystal's structure and ground state.", "r²SCAN+rVV10 puts Cu's and Ag's filled d levels too high, so such a compound's gap is typically 0.6 to 1.1 eV too narrow, and can close."], "values": {"trapping_energy_eV": 0.0}, "structure": {"cell": {"a": 5.864, "c": 11.463}, "sites": [["Ag", "2a", 0, 0, 0], ["Cd", "4d", 0, 0.5, 0.25], ["In", "2b", 0, 0, 0.5], ["S", "8i", 0.2444, 0.2444, 0.377]], "relaxed_in": "r²SCAN+rVV10", "starting_structure": "a calculated one from the Alexandria database"}, "ground_state": {"method": "r²SCAN+rVV10", "program": "our DFT code", "energy_above_hull_meV_per_atom": 5, "magnetic_order": "none"}, "notes_on_the_results": {"notes": ["The supercell has 48 atoms, and its images lie 10.9 Å apart. In that cell, at one mean-value k-point, away from Γ, VASP relaxed one starting distortion with PBEsol, in which it never bound the electron, and then that one with r²SCAN+rVV10. In r²SCAN+rVV10, at that k-point, the undistorted cell's lowest empty orbital is 56% on S, 19% on Cd, 16% on In and 8% on Ag, counting only what lies within spheres about the atoms, which would miss much of it if it is s-like.", "No self-trapped electron was found. From the likeliest starting structure it spread too far to count as localised in both functionals, even when the forces that it exerts on the atoms were artificially increased. So the trapping energy is given as 0. A large polaron, wider than the cell, isn't ruled out."]}, "run_times": {"this_property": ["Our DFT code, r²SCAN single point, 2 runs (8 atoms): 9 s (75 k-points) and 10 s (200 k-points) on 4 vCPUs (AMD EPYC).", "Our DFT code, r²SCAN single point with band energies, 2 runs (8 atoms, 75 k-points): 7 s (bands at 3 k-points) and 15 s (bands at 49 k-points) on 4 vCPUs (AMD EPYC).", "Our DFT code, r²SCAN DFPT Γ-point phonons, permittivity and Born charges with their ground state (8 atoms, 147 k-points, 8×8×8 k-mesh for the density and further k-points of its own for the field's response): 71 s on 16 vCPUs (AMD EPYC).", "pydefect, finite-size charge corrections: 3 s on 4 vCPUs (AMD EPYC)."]}}